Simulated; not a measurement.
{"formula": "EuV2PoO8", "space_group": "I-4m2", "property": "effective masses", "method": {"name": "r²SCAN without spin–orbit coupling or phonons, as the bare bands' conductivity masses, averaged over each edge's carriers at 300 K", "program": "The DFT code and BoltzTraP2 26.3.1"}, "notes": ["A carrier's mass is the harmonic mean over directions.", "The distance to the next band is the least at one k-point, among the states within 0.1 eV of the edge.", "A density-of-states mass is that of one band with both spins which would hold as many carriers.", "The moments are held in their order, which a real crystal may have lost at 300 K. Another order, even of nearly the same energy, can halve or double a heavy mass.", "Values are capped at 50 mₑ. A heavier mass is only rough, and the interpolation's noise can make it far too light.", "Coordinates of k are in the reciprocal axes of the conventional cell.", "The remaining notes are on the crystal's structure and ground state.", "One compound that might be among its lowest competing phases, V₂Po₄O₉ (structure by analogy, space group Pnma, with 120 atoms in its primitive cell), went uncalculated, so the energy above the hull may be too low.", "Nearly all the compounds of Po from which the hull is built are copies of like elements' compounds, so a missing competing phase is likelier than usual.", "r²SCAN puts Eu's filled 4f levels too high, which narrows the gap of a compound of divalent Eu or closes it, and its volume can be 5% too small. It also binds trivalent Eu too weakly, by about 0.6 eV for each Eu atom beyond its usual error, in our test against measurement.", "Beside the open 4f shell of trivalent Ce, Eu or Yb, the gap in r²SCAN usually opens at the 4f levels, and was 4 to 8 times too narrow in our tests on five oxides.", "With spin–orbit coupling a gap in r²SCAN is usually too narrow, so it needn't be nearer the real one than the gap without.", "r²SCAN can choose the wrong magnetic order, or give one to a crystal that really has none."], "caution": "Some of these results are doubtful; see the notes after them.", "values": {"electron_mass_mₑ": 3.6, "electron_masses_by_direction_mₑ": {"in the ab plane": 11, "along c": 1.5}, "electron_density_of_states_mass_mₑ": 5.6, "effective_density_of_conduction_states_at_300_K_per_cm3": 3.3e+20, "conduction_bottom_at": "near k = (0, 0, 0.53)", "distance_to_the_next_conduction_band_of_its_spin_eV": 0.3, "distance_to_the_conduction_bottom_of_the_other_spin_eV": 0.24, "hole_mass_mₑ": "over 50", "hole_masses_by_direction_mₑ": {"in the ab plane": "over 50", "along c": "over 50"}, "hole_density_of_states_mass_mₑ": 27, "effective_density_of_valence_states_at_300_K_per_cm3": 3.5e+21, "valence_top_at": "zone-boundary point k = (0.5, 0.5, 0)", "distance_to_the_next_valence_band_of_its_spin_eV": 0.0, "distance_to_the_valence_top_of_the_other_spin_eV": "over 3"}, "structure": {"cell": {"a": 7.253, "c": 6.347}, "sites": [["Eu", "2a", 0, 0, 0], ["V", "2b", 0, 0, 0.5], ["V", "2c", 0, 0.5, 0.25], ["Po", "2d", 0, 0.5, 0.75], ["O", "8i", 0.1882, 0, 0.3337], ["O", "8i", 0.3234, 0, 0.9312]], "relaxed_in": "r²SCAN", "starting_structure": "a guess, made by putting other elements into another crystal's structure, with its cell estimated from like compounds, by learned potentials and a fit to DFT's volumes"}, "ground_state": {"method": "r²SCAN", "program": "dft", "energy_above_hull_meV_per_atom": 11, "magnetic_order": "ferromagnetic"}, "notes_on_the_results": {"notes": ["Spin–orbit coupling, which is left out, takes much of r²SCAN's gap, so the real masses may be far from these, and even several times lighter.", "Holes, whose edge lies at the zone-boundary point k = (0.5, 0.5, 0): 60 mₑ in the ab plane and 51 along c, with a harmonic mean of 57. Their density-of-states mass, that of one band with both spins which would hold as many carriers as all their valleys do, is 26.7 mₑ. At the edge's own wavevector, the next band of its spin lies 0.05 eV lower. Among the states within 0.1 eV of the edge, that vertical distance falls to zero. The other spin's edge lies about 3.29 eV lower.", "HSE06 leaves no gap, so the real crystal may be a semimetal without these band edges.", "The remaining notes are on the crystal's structure and ground state.", "Its Eu has a moment of about 6 μB, which marks it as trivalent, or nearly so. The real trivalent ion has no moment in its ground state, since its orbital moment, which is left out here, cancels its spin. r²SCAN also puts its one empty majority-spin 4f level at or just above the Fermi level, which closes any real gap or makes it far too narrow."], "on_the_method": {"known_error": "We have no test on magnets or on bands as narrow as its electrons' and holes', whose masses depend strongly on the functional, and whose real carriers often hop as small polarons."}}, "run_times": {"this_property": ["r²SCAN single point with band energies, 6 runs (12 atoms, 8×8×8 k-mesh, spin-polarised): from 23 s (bands at 40 k-points) to 90 s (bands at 320 k-points) on 16 vCPUs, summing to 4.9 min.", "BoltzTraP2, band interpolation and Boltzmann transport (12 atoms, 11 bands, 263 irreducible k-points): 8 s on 4 vCPUs (Intel Xeon).", "Together these used 79 vCPU-minutes."]}}